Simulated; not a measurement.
{"formula": "TeSe2", "space_group": "C2", "property": "surface energy and band edges", "of": {"face": "(3 1 0)", "terminations": ["TeSe, with Se at 1.55 Å beneath it as cut", "Se, with TeSe at 1.55 Å beneath it as cut"]}, "method": {"name": "r²SCAN+rVV10 on a slab", "program": "dft"}, "notes": ["The cut breaks no bond between nearest neighbours.", "The slab's two sides differ, so its energy and stress are their means, and any pair of numbers is in the order of the terminations.", "The slab is bare and stoichiometric. A learned potential (PET-OMat) chose its cut.", "The values leave out spin–orbit coupling.", "The remaining notes are on the crystal's structure and ground state.", "Without spin–orbit coupling, a narrow gap in r²SCAN+rVV10 of a compound of Sb, Te, Hg or Tl can be too wide as well as too narrow."], "caution": "Some of these results are doubtful; see the notes after them.", "values": {"mean_surface_energy_J_per_m2": null, "ionisation_energy_eV": null, "electron_affinity_eV": null}, "structure": {"cell": {"a": 7.6, "b": 4.257, "c": 5.345, "beta": 91.11}, "sites": [["Te", "2a", 0, 0, 0], ["Se", "4c", 0.1157, 0.6172, 0.6599]], "relaxed_in": "r²SCAN+rVV10", "starting_structure": "a calculated one from the Materials Project", "slab": {"atoms": 30, "thickness_A": 21.8, "surface_cell": {"a": 5.35, "b": 7.43, "gamma": 89.4}}}, "ground_state": {"method": "r²SCAN+rVV10", "program": "dft", "energy_above_hull_meV_per_atom": 0, "magnetic_order": "none"}, "notes_on_the_results": {"notes": ["As cut, the slab has an electric field inside, from a polar cut or from charge that passes between its sides, and it wasn't relaxed. Another termination of this face needn't have one. Such a field tilts a slab's levels, and makes its energy depend on its thickness. So its figures are unreliable, and none is given as a value."], "on_the_method": {"known_error": "None applies, since it gives no value."}}, "run_times": {"this_property": ["The learned potential PET-OMat, first guess at the structure, which DFT may not use (3 atoms): 12 s on 4 vCPUs (AMD EPYC).", "The learned potential PET-OMat, screening and relaxations of candidate slabs, 5 runs (at most 128 atoms): from 33 s (1 face) to 73 s (12 faces) on 16 vCPUs, summing to 4.6 min.", "r²SCAN+rVV10 relaxation in a fixed cell (12 atoms, 12 k-points, cell with vacuum, 5 steps): 32 s on 4 vCPUs (Intel Xeon 6975P-C).", "r²SCAN+rVV10 single point, 3 runs: from 10 s (6 atoms, 72 k-points) to 25 s (12 atoms, 20 k-points, cell with vacuum) on 4 vCPUs, summing to 51 s.", "r²SCAN+rVV10 relaxation in a fixed cell, 5 runs (cell with vacuum): from 11 s (18 atoms, 12 k-points, 2 steps) to 48 s (42 atoms, 6 k-points, 6 steps) on 16 vCPUs (AMD EPYC), summing to 3.0 min.", "r²SCAN+rVV10 single point, 5 runs: from 7 s (3 atoms, 140 k-points) to 29 s (18 atoms, 20 k-points, cell with vacuum) on 4 vCPUs (AMD EPYC), summing to 64 s.", "r²SCAN+rVV10 single point, 12 runs: from 11 s (30 atoms, 4 k-points, cell with vacuum) to 90 s (21 atoms, 143 k-points, cell with vacuum) on 16 vCPUs (AMD EPYC), summing to 5.4 min.", "r²SCAN+rVV10 single point with band energies, 3 runs (cell with vacuum): from 26 s (18 atoms, 20 k-points, bands at 33 k-points) to 77 s (42 atoms, 9 k-points, bands at 20 k-points) on 16 vCPUs (AMD EPYC), summing to 3.0 min.", "r²SCAN+rVV10 single point with band energies, 2 runs (3 atoms, bands at 1 k-point): 5 s (90 k-points) and 7 s (196 k-points) on 4 vCPUs (AMD EPYC).", "HSE06 single point with band energies (3 atoms, 196 k-points, bands at 8 k-points): 19 s on 16 vCPUs (AMD EPYC).", "HSE06 single point, 3 runs (cell with vacuum): from 19 s (12 atoms, 9 k-points) to 48 s (30 atoms, 4 k-points) on 16 vCPUs (AMD EPYC), summing to 1.9 min.", "Together these used 5.0 vCPU-hours.", "These runs were for 5 cuts of its faces together."]}}